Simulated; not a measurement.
{"step": "H2O* + O* → 2 OH*", "covered_by": "O*, 22 in the cell, or 20.5 a nm²", "face": "RuAl(100)", "about": "Part of a network of reactions for the thermal atomic layer deposition of RuAl on itself. The slab was cut from the crystal at rev-vdW-DF2's lattice (a = 2.993 Å), and is 8.8 Å thick, with its lowest 57% of atoms held and Al outermost. In rev-vdW-DF2 it had the lowest surface energy of 8 endings of 5 low-index faces that aren't polar, each in its smallest cell, at chemical potentials midway between those of the film's equilibria with its two neighbouring solids. In rev-vdW-DF2's tests of this slab with Cl, CO and an adatom, a finer k-mesh than the energies' moved an energy of adsorption by up to 0.02 eV (0.9%), a wider cell (where the site was the same) by 0.02 eV (0.9%), and more held layers by 0.02 eV (1.2%), where the percentages are of those energies' mean size.", "method": "Plane-wave PAW DFT in our DFT code. rev-vdW-DF2 made the structures and vibrations, from starts that learned potentials proposed, and r²SCAN+rVV10, optB88-vdW and RPBE are single points on those structures. optB88-vdW is close kin to rev-vdW-DF2, so their agreement shows little. RPBE has no dispersion, so it binds large fragments too weakly, to the slab and to each other. A star marks what is adsorbed. Energies are electronic, with no zero-point energy unless they say so. PET-MAD ran with D3 dispersion. The slab is Al48Ru36, with its lowest 48 atoms held, in a cell of 1.07 nm² by 25 Å, with a dipole correction. Its k-mesh is 2×2 shifted for structures and 3×3 for energies, which are extrapolated from a Gaussian smearing of 0.2 eV. Each energy had a search for lower electronic states. rev-vdW-DF2's also tested for a magnet, and the other methods have spin only where it found one. In a bond or a structure the slab's atoms are marked (s) and the layer's (l), and z is from the slab's highest atom under the layer alone. Atoms count as bonded within 1.22 times the sum of their covalent radii plus 0.1 Å, and hollows of different stacking aren't told apart. Wavenumbers are with the slab held still, so by the reduced mass the stretch of a bond to one of its atoms is too low, by up to about half where that atom is much the lighter. The layer is held still too, so the stretch of a heavy atom's bond to one of its light atoms can be several times too low. The layer's copies are spectators, and whatever the equation names is added to them. Every structure has that same count, which stay whole on the slab but are arranged anew, and its energy is taken against the layer alone, as its own search arranged it, which needn't be the lowest way. What is added can squeeze the spectators into the rest of a small cell, which can cost more than on a wide face at this coverage. Only a metal atom that is added, bare or in a complex, may bond to spectators, and not if one of its ligands is their like. Any other bond to one counts as another species, and so as another step. Whether such a layer would form, or last at a process's temperature, isn't tested here. Each reactant and product is at its lowest found, in a cell of its own with the whole layer.", "the_layer_alone_in_rev-vdW-DF2": {"copies_by_their_bonds": {"O to 2 Al and 2 Ru": 10, "O to 2 Al": 8, "O to 3 Al": 3, "O to 3 Al and 1 Ru": 1}, "copies_under_a_slab_atom": 10, "it_rebuilds_the_face": "It moves atoms of the slab by up to about 1.5 Å."}, "search": "The learned potential PET-MAD began 36 scans and 80 guesses with the bonds half made, tried tops in 80 further arrangements of the spectators, and refined the lowest.", "known_errors": ["Against 15 barriers of small molecules on Ru, Rh, Ir and NiAl, derived from measurements (three are those of functionals that match molecular beams, one of them RPBE), the mean absolute error was 0.41 eV (46% of the mean size) in rev-vdW-DF2, 0.50 (55%) in r²SCAN+rVV10, 0.35 (39%) in optB88-vdW and 0.16 (18%) in RPBE. On average rev-vdW-DF2 put the 7 from the gas 0.56 eV (77%) too low, the 5 splittings on the surface 0.29 eV (31%) too low and the 3 recombinations 0.28 eV (22%) too high. In rev-vdW-DF2, 29 differences between them of over 0.2 eV (0.87 on average) were 58% off, and 86% had the right sign. So rev-vdW-DF2 missed our pass mark (0.2 eV and 25%, with differences under 50% off and 85% right in sign). RPBE met it. Trends between faces are barely tested. No measured case had a halogen, a precursor or a large ligand, or was on Mo or a silicide.", "That check is of clean faces. Among spectators only two values were checked, water's binding among O on Ru and CO's barrier to burning among O on Rh (with 0.44 of a layer, against the measured 0.5), and the mean absolute error was 0.18 eV (20% of the mean size) in rev-vdW-DF2, 0.33 (37%) in r²SCAN+rVV10, 0.18 (21%) in optB88-vdW and 0.27 (30%) in RPBE. These are too few for a pass.", "A lower arrangement may exist. A fragment that is no step's reactant has seldom had such a start.", "Of 161 random states and tops on covered faces, a search twice as long from another seed found one lower by over 0.1 eV for 29 (18%), by 1.12 eV at most, and only a higher one for 25. It found one for 1 of the 2 that had none.", "In 14 random cases with no spin in the narrower cells, VASP's r²SCAN+rVV10 gave the saddles' heights over their two ends within 0.008 eV of this program's on average (1.0% of their mean size), and 0.04 eV at worst."], "outcome": "Its barrier is unknown, which doesn't show that the step is slow. At the top that was found, a spectator had reacted or been pushed off, or an atom of the slab had left its site. That may mean that the layer leaves it no room or reacts with it, or only that the search failed.", "reaction_energy_eV": {"covered": {"rev-vdW-DF2": -2.55, "r²SCAN+rVV10": -2.98, "optB88-vdW": -2.68, "RPBE": -2.29, "range": "0.69 eV, 26% of their mean size (0.43 eV without RPBE)", "signs": "agree"}, "clean": {"rev-vdW-DF2": -1.03, "r²SCAN+rVV10": -1.04, "optB88-vdW": -1.05, "RPBE": -1.01}}, "notes": ["On the clean face's lowest proposed path DFT found no saddle, as it only falls towards the products, so there is no top to compare."], "doubts": ["Some of these results are doubtful; see the notes after them."], "notes_on_the_results": {"doubts": ["H2O*, with the layer, moves an atom of the slab by about 1.5 Å, so it doesn't simply lie on the face as that was cut.", "O*, with the layer, moves an atom of the slab by about 1.42 Å, so it doesn't simply lie on the face as that was cut.", "In rev-vdW-DF2 1 of 2 starts of O* didn't stay as they were. The lowest of those moved an atom of the surface by 2.2 Å, 0.00 eV above the given state.", "OH*, with the layer, moves an atom of the slab by about 1.39 Å, so it doesn't simply lie on the face as that was cut.", "In rev-vdW-DF2 2 of 3 starts of OH* didn't stay as they were. The lowest of those moved an atom of the surface by 2.1 Å, 0.47 eV below the given state, which may be short-lived."]}, "run_times": ["a search for a fragment's layers with the learned potential PET-MAD (109 atoms): 3,048 s on 16 vCPUs (AMD EPYC).", "anneals by molecular dynamics, and relaxations with a learned potential, and not DFT (106 atoms): 99 s on one shared H100.", "relaxations with a learned potential, and not DFT (106 atoms): 2 s on one shared H100.", "rev-vdW-DF2 relaxation of a slab in our DFT code, 4 runs (106 atoms): 50 to 205 s each on 16 vCPUs (AMD EPYC).", "rev-vdW-DF2 single point on a slab in our DFT code, with a search for lower electronic states, 3 runs (106 to 110 atoms): 62 to 1,397 s each on 16 vCPUs (AMD EPYC, Intel Xeon).", "a search for a fragment's poses with the learned potential PET-MAD (87 atoms): 107 s on 16 vCPUs (AMD EPYC).", "a search for a step's saddles with the learned potential PET-MAD, 2 runs (88 to 110 atoms): 1,564 to 2,851 s each on 16 vCPUs (AMD EPYC, Intel Xeon).", "a search for a fragment's poses among spectators with the learned potential PET-MAD (109 atoms): 655 s on 16 vCPUs (Intel Xeon).", "rev-vdW-DF2 search for a saddle and its ends in our DFT code, with the learned potential PET-MAD choosing the steps (110 atoms): 531 s on 16 vCPUs (AMD EPYC).", "r²SCAN+rVV10 single point on a slab in our DFT code, with a search for lower electronic states, 2 runs (106 to 110 atoms): 94 to 244 s each on 16 vCPUs (AMD EPYC, Intel Xeon).", "optB88-vdW single point on a slab in our DFT code, with a search for lower electronic states, 2 runs (106 to 110 atoms): 38 to 42 s each on 16 vCPUs (AMD EPYC).", "RPBE single point on a slab in our DFT code, with a search for lower electronic states, 2 runs (106 to 110 atoms): 39 to 80 s each on 16 vCPUs (AMD EPYC, Intel Xeon).", "rev-vdW-DF2 force constants of an adsorbate by finite differences in our DFT code (110 atoms): 283 s on 16 vCPUs (AMD EPYC)."]}